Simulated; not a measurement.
{"fragment": "Cu", "formula": "Cu", "covered_by": "Al*, 4 in the cell, or 2.7 a nm²", "face": "θ-CuAl₂(001)", "about": "Part of a network of reactions for the thermal atomic layer deposition of CuAl2 on itself. The slab was cut from the crystal at rev-vdW-DF2's lattice (a = 6.044, c = 4.870 Å), and is 7.1 Å thick, with its lowest 55% of atoms held and Al outermost. In rev-vdW-DF2 it had the lowest surface energy of 29 endings of 9 low-index faces that aren't polar, each in its smallest cell, at chemical potentials midway between those of the film's equilibria with its two neighbouring solids. In rev-vdW-DF2's tests of this slab with Cl, CO and an adatom, a finer k-mesh than the energies' moved an energy of adsorption by up to 0.07 eV (5.8%), a wider cell (where the site was the same) by 0.02 eV (1.8%), and more held layers by 0.10 eV (8.0%), where the percentages are of those energies' mean size. The film is taken to be this form of the crystal, though it may grow in another, or be amorphous.", "method": "Plane-wave PAW DFT in our DFT code. rev-vdW-DF2 made the structures and vibrations, from starts that learned potentials proposed, and r²SCAN+rVV10, optB88-vdW and RPBE are single points on those structures. optB88-vdW is close kin to rev-vdW-DF2, so their agreement shows little. RPBE has no dispersion, so it binds large fragments too weakly, to the slab and to each other. A star marks what is adsorbed. Energies are electronic, with no zero-point energy unless they say so. PET-MAD ran with D3 dispersion. The slab is Al64Cu24, with its lowest 48 atoms held, in a cell of 1.46 nm² by 22.5 Å, with a dipole correction. Its k-mesh is 3×3 for structures and 3×3 for energies, which are extrapolated from a Gaussian smearing of 0.2 eV. Each energy had a search for lower electronic states. rev-vdW-DF2's also tested for a magnet, and the other methods have spin only where it found one. In a bond or a structure the slab's atoms are marked (s) and the layer's (l), and z is from the slab's highest atom under the layer alone. Atoms count as bonded within 1.22 times the sum of their covalent radii plus 0.1 Å, and hollows of different stacking aren't told apart. Wavenumbers are with the slab held still, so by the reduced mass the stretch of a bond to one of its atoms is too low, by up to about half where that atom is much the lighter. The layer is held still too, so the stretch of a heavy atom's bond to one of its light atoms can be several times too low. The layer serves as the surface. Its atoms stay near their places in the lowest arrangement found in which all touch the slab, and none of the slab's moves by over about 1.8 Å. Each energy is taken against that layer alone. Whatever the equation names is added to the whole layer. Whether such a layer would form, or last at a process's temperature, isn't tested here.", "the_layer_alone_in_rev-vdW-DF2": {"copies_by_their_bonds": {"Al to 4 Al and 1 Cu": 3, "Al to 3 Al": 1}, "contacts_of_bonding_length_between_copies": {"Al–Al": 2}}, "known_errors": ["Against 9 binding energies of H, O and small molecules on Ru, Rh and Ir, derived from measurements, the mean absolute error was 0.33 eV (29% of the mean size) in rev-vdW-DF2, 0.49 (43%) in r²SCAN+rVV10, 0.33 (29%) in optB88-vdW and 0.29 (25%) in RPBE. In rev-vdW-DF2, all of them were too strong. RPBE's error is mostly that of NH₃ and two alkanes, which it binds too weakly or not at all. In rev-vdW-DF2, 7 differences between them of over 0.2 eV (0.61 on average) were 25% off, and 100% had the right sign. So rev-vdW-DF2 missed our pass mark (0.2 eV and 25%, with differences under 50% off and 85% right in sign). Trends between faces are barely tested. No measured case had a halogen, a precursor or a large ligand, or was on Mo or a compound.", "That check is of clean faces. Among spectators only two values were checked, water's binding among O on Ru and CO's barrier to burning among O on Rh (with 0.44 of a layer, against the measured 0.5), and the mean absolute error was 0.18 eV (20% of the mean size) in rev-vdW-DF2, 0.33 (37%) in r²SCAN+rVV10, 0.18 (21%) in optB88-vdW and 0.27 (30%) in RPBE. These are too few for a pass.", "A lower arrangement may exist. A fragment that is no step's reactant has seldom had such a start.", "Of 161 random states and tops on covered faces, a search twice as long from another seed found one lower by over 0.1 eV for 29 (18%), by 1.12 eV at most, and only a higher one for 25. It found one for 1 of the 2 that had none.", "In 14 random cases with no spin in the narrower cells, VASP's r²SCAN+rVV10 gave the saddles' heights over their two ends within 0.008 eV of this program's on average (1.0% of their mean size), and 0.04 eV at worst."], "search": "The learned potential PET-MAD relaxed 32 starts. Another learned potential relaxed the lowest again, with more starts. DFT relaxed 4 of the proposed structures.", "reaction": "Cu(solid) → Cu*", "its_energy_eV": {"covered": {"rev-vdW-DF2": -0.18, "r²SCAN+rVV10": -0.23, "optB88-vdW": -0.17, "RPBE": -0.32, "range": "0.15 eV, 67% of their mean size (0.06 eV without RPBE)", "signs": "agree"}, "clean": {"rev-vdW-DF2": 0.4, "r²SCAN+rVV10": 0.4, "optB88-vdW": 0.36, "RPBE": 0.32}}, "rise_from_the_clean_face_eV": {"rev-vdW-DF2": -0.58, "r²SCAN+rVV10": -0.63, "optB88-vdW": -0.53, "RPBE": -0.64, "range": "0.11 eV, 18% of their mean size (0.10 eV without RPBE)", "signs": "agree"}, "in_rev-vdW-DF2": {"bonded": "Cu to 5 Al", "bonded_on_the_clean_face": "Cu to 4 Al and 2 Cu", "bonds_to_the_slab_Å": {"Cu1–Al(l)": [2.44, 2.45], "Cu1–Al(s)": [2.48, 2.49, 2.53]}, "bader_charge_e": -1.38, "work_function_eV": {"the_layer_alone": 4.35, "with_it": 4.32}, "wavenumbers_cm-1": "116 130 173", "structure_Å": "Cu1 0.00 0.00 1.50; Al(s) 1.86 -0.04 -0.14; Al(s) -1.24 -1.24 -0.32; Al(s) -0.13 1.94 -0.06; Al(l) 1.05 -2.21 1.41; Al(l) -2.27 0.88 1.40"}, "doubts": ["Some of these results are doubtful; see the notes after them."], "notes_on_the_results": {"doubts": ["Cu* on the clean face moves distant atoms of the slab by up to 0.63 Å, so its energy may include a change of the face itself."]}, "run_times": ["a search for a fragment's layers with the learned potential PET-MAD (116 atoms): 3,541 s on 16 vCPUs (AMD EPYC).", "anneals by molecular dynamics, and relaxations with a learned potential, and not DFT (92 atoms): 123 s on one shared H100.", "relaxations with a learned potential, and not DFT, 2 runs (92 to 93 atoms): 1 to 8 s each on one shared H100.", "rev-vdW-DF2 relaxation of a slab in our DFT code, 9 runs (92 to 93 atoms): 60 to 189 s each on 16 vCPUs (AMD EPYC, Intel Xeon).", "rev-vdW-DF2 single point on a slab in our DFT code, with a search for lower electronic states, 3 runs (92 to 93 atoms): 45 to 454 s each on 16 vCPUs (AMD EPYC, Intel Xeon).", "a search for a fragment's poses with the learned potential PET-MAD (93 atoms): 88 s on 16 vCPUs (AMD EPYC).", "r²SCAN+rVV10 single point on a slab in our DFT code, with a search for lower electronic states, 2 runs (92 to 93 atoms): 98 to 139 s each on 16 vCPUs (AMD EPYC).", "optB88-vdW single point on a slab in our DFT code, with a search for lower electronic states, 2 runs (92 to 93 atoms): 31 to 100 s each on 16 vCPUs (AMD EPYC, Intel Xeon).", "RPBE single point on a slab in our DFT code, with a search for lower electronic states, 2 runs (92 to 93 atoms): 24 to 51 s each on 16 vCPUs (AMD EPYC, Intel Xeon).", "rev-vdW-DF2 force constants of an adsorbate by finite differences in our DFT code (93 atoms): 144 s on 16 vCPUs (AMD EPYC)."]}